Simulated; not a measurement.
{"material": "MoSTe on InSe", "family": "stacked monolayers of unlike semiconductors", "design": {"first": "InSe", "second": "MoSTe"}, "what": "The band offsets of one monolayer on another. The barrier for an electron is the second sheet's conduction edge less the first's, and for a hole the first's valence edge less the second's. Where a sheet's two faces are of different elements, the one named last faces the other sheet. A polar sheet's free structure may be given either way up. No sheet's stability was tested. Structures are Cartesian, in Å.", "method": "Each free sheet is relaxed in r²SCAN+rVV10 within its structure type, after a rough relaxation in PBEsol. Its band edges against the vacuum are HSE06's, with r²SCAN's shift by spin–orbit coupling. A slightly strained common cell, relaxed in r²SCAN+rVV10, adds the dipole that joining makes. It stands for a twisted or incommensurate stack, on which the spacing and binding depend. The sheets' mixing of states and screening of each other are left out, as are excitons, and an alloy is one ordered cell. All is in VASP, without spin polarisation.", "check_against_measurements": {"summary": "No barrier for electrons was scored against a measurement in this family. Five between dichalcogenides of Mo, W or Pt were missed by 0.07 eV on average (Baranowski 2017, Li 2021, Catanzaro 2023, Zhao 2024, Zhang 2025). The one that was found for another sheet, from MoS₂ into BN, is converted from two measurements for holes that disagree (Xing 2020, Huberich 2026), and the calculation is 1.3 eV under their mean. The barrier for holes failed its check, mostly through doubtful measurements that it missed by up to 2.8 eV, as from WSe₂ into SnS₂ (Zribi 2019). It was 0.4 to 0.5 eV too small into BN from three dichalcogenides (Ulstrup 2019, Sushko 2020, Magorrian 2022), and 0.4 too large from MoSe₂ into PbI₂ (Xiao 2020). From WS₂ into GaS it is 0.97 eV, against 0.58 for stoichiometric GaS and 0.92 for a sulphur-poor film (Lu 2021). The least change below is a guess from those misses. No binding energy was checked.", "properties": {"barrier for electrons": {"bar": "unchecked", "least_change_taken_as_resolved": "0.6 eV"}}, "failed": {"barrier for holes": "an error in a change of 1.12 eV, against a bar of 0.35 and 1.07 for predicting no change, mostly through three doubtful measurements among nine"}}, "first": {"name": "InSe", "formula": "InSe", "structure_type": "like GaSe, with pairs of bonded cations", "edges_against_the_facing_vacuum_eV": {"r2SCAN": {"valence": -6.247, "conduction": -4.191}, "HSE06": {"valence": -6.51, "conduction": -4.098}, "HSE06_with_spin_orbit_shift": {"valence": -6.481, "conduction": -4.092}}, "edges_in_this_cell's_zone": ["0.26 Å⁻¹ from Γ", "Γ"], "gap_eV": 2.388, "least_direct_gap_eV": 2.426, "vacuum_rise_from_far_to_facing_side_eV": 0.0, "before_relaxing": {"symbols": ["Se", "In", "In", "Se"], "cell": [[4.0348, 0.0, 0.0], [-2.0174, 3.494239, 0.0], [0.0, 0.0, 19.238218]], "positions": [[0.0, 2.329493, 7.0], [0.0, 0.0, 8.199109], [0.0, 0.0, 11.039109], [0.0, 2.329493, 12.238218]]}, "relaxed": {"symbols": ["Se", "In", "In", "Se"], "cell": [[4.011502, 0.0, 0.0], [-2.005751, 3.474063, 0.0], [0.0, 0.0, 19.338105]], "positions": [[-0.0, 2.316042, 7.0], [-0.0, 0.0, 8.276036], [-0.0, 0.0, 11.062069], [-0.0, 2.316042, 12.338105]]}}, "second": {"name": "MoSTe", "formula": "MoTeS", "structure_type": "trigonal prisms, like MoS₂", "edges_against_the_facing_vacuum_eV": {"r2SCAN": {"valence": -4.525, "conduction": -3.407}, "HSE06": {"valence": -4.752, "conduction": -3.243}, "HSE06_with_spin_orbit_shift": {"valence": -4.738, "conduction": -3.248}}, "edges_in_this_cell's_zone": ["0.06 Å⁻¹ from Γ", "K"], "gap_eV": 1.49, "least_direct_gap_eV": 1.747, "vacuum_rise_from_far_to_facing_side_eV": -1.564, "before_relaxing": {"symbols": ["S", "Mo", "Te"], "cell": [[3.1571, 0.0, 0.0], [-1.57855, 2.734129, 0.0], [0.0, 0.0, 17.622371]], "positions": [[-0.0, 1.822753, 7.0], [0.0, 0.0, 8.576602], [-0.0, 1.822753, 10.622371]]}, "relaxed": {"symbols": ["S", "Mo", "Te"], "cell": [[3.353592, 0.0, 0.0], [-1.676796, 2.904296, 0.0], [0.0, 0.0, 17.358721]], "positions": [[-0.0, 1.936197, 7.0], [-0.0, 0.0, 8.468787], [-0.0, 1.936197, 10.358721]]}}, "alignment": "type II, with electrons in InSe and holes in MoSTe, 0.73 eV apart", "barriers_from_first_into_second_eV": {"electron": 0.756, "hole": -1.654}, "stack": {"principal_strains": [[-0.0172, -0.0172], [0.0181, 0.0181]], "spacing_A": 3.736, "rigid_binding_meV_per_A2": 14.34, "rise_of_second_sheet_by_the_dipole_eV": -0.089, "before_relaxing": {"symbols": ["Se", "In", "In", "Se", "Se", "In", "In", "Se", "Se", "In", "In", "Se", "S", "Mo", "Te", "S", "Mo", "Te", "S", "Mo", "Te", "S", "Mo", "Te"], "cell": [[6.828718, 0.0, 0.0], [-3.414359, 5.913843, 0.0], [0.0, 0.0, 26.125826]], "positions": [[2.276239, 3.942562, 7.0], [-0.0, 3.942562, 8.276036], [-0.0, 3.942562, 11.062069], [2.276239, 3.942562, 12.338105], [2.276239, 0.0, 7.0], [0.0, 0.0, 8.276036], [0.0, 0.0, 11.062069], [2.276239, 0.0, 12.338105], [-1.13812, 1.971281, 7.0], [3.414359, 1.971281, 8.276036], [3.414359, 1.971281, 11.062069], [-1.13812, 1.971281, 12.338105], [0.31, 2.141281, 19.125826], [-1.39718, 3.126921, 17.657039], [0.31, 2.141281, 15.767105], [3.724359, 2.141281, 19.125826], [2.017179, 3.126921, 17.657039], [3.724359, 2.141281, 15.767105], [-1.39718, 5.098202, 19.125826], [0.31, 0.17, 17.657039], [-1.39718, 5.098202, 15.767105], [2.017179, 5.098202, 19.125826], [3.724359, 0.17, 17.657039], [2.017179, 5.098202, 15.767105]]}, "relaxed": {"symbols": ["Se", "In", "In", "Se", "Se", "In", "In", "Se", "Se", "In", "In", "Se", "S", "Mo", "Te", "S", "Mo", "Te", "S", "Mo", "Te", "S", "Mo", "Te"], "cell": [[6.828718, 0.0, 0.0], [-3.414359, 5.913843, 0.0], [0.0, 0.0, 26.463021]], "positions": [[2.275671, 3.942712, 7.000276], [-0.000277, 3.942175, 8.311538], [-1.7e-05, 3.941225, 11.093425], [2.277535, 3.936238, 12.410461], [2.275622, -0.000426, 7.001041], [-0.000713, -0.000232, 8.31186], [-0.001584, 0.000107, 11.09438], [2.279072, 0.005831, 12.405041], [5.690999, 1.971063, 7.0], [3.414649, 1.971452, 8.310702], [3.415392, 1.972223, 11.087147], [5.685925, 1.971564, 12.412798], [0.313554, 2.143044, 19.461806], [-1.396882, 3.121725, 18.012159], [0.316098, 2.141763, 16.143471], [3.723722, 2.141894, 19.460885], [2.01885, 3.129408, 18.010264], [3.721824, 2.140738, 16.139176], [-1.396799, 5.095897, 19.463021], [0.310401, 0.171393, 18.014535], [-1.400009, 5.089869, 16.152566], [2.017452, 5.099984, 19.461992], [3.722421, 0.171395, 18.012989], [2.01504, 5.106102, 16.147213]]}}, "run_times": ["r²SCAN+rVV10 relaxation of a free sheet in VASP, on 8×8 k-points (4 atoms): 367 s on 16 vCPUs (AMD EPYC).", "r²SCAN and HSE06 bands of a free sheet in VASP, on 12×12 k-points (4 atoms): 353 s on 16 vCPUs (AMD EPYC).", "r²SCAN bands of a free sheet with spin–orbit coupling in VASP, on 24×24 k-points (4 atoms): 667 s on 16 vCPUs (AMD EPYC).", "r²SCAN+rVV10 relaxation of a free sheet in VASP, on 10×10 k-points (3 atoms): 472 s on 16 vCPUs (Intel Xeon).", "r²SCAN and HSE06 bands of a free sheet in VASP, on 18×18 k-points (3 atoms): 262 s on 16 vCPUs (Intel Xeon).", "r²SCAN bands of a free sheet with spin–orbit coupling in VASP, on 36×36 k-points (3 atoms): 470 s on 16 vCPUs (Intel Xeon).", "r²SCAN+rVV10 search for the stack's spacing in VASP, on 3×3 k-points (24 atoms): 742 s on 16 vCPUs (AMD EPYC).", "r²SCAN+rVV10 relaxation of the stack in VASP, on 3×3 k-points (24 atoms): 1,328 s on 16 vCPUs (AMD EPYC).", "r²SCAN+rVV10 energy and dipole of the stack in VASP, on 3×3 k-points (24 atoms): 343 s on 16 vCPUs (Intel Xeon).", "r²SCAN+rVV10 energy and dipole of the stack's lower sheet in VASP, on 3×3 k-points (12 atoms): 299 s on 16 vCPUs (AMD EPYC).", "r²SCAN+rVV10 energy and dipole of the stack's upper sheet in VASP, on 3×3 k-points (12 atoms): 154 s on 16 vCPUs (Intel Xeon)."]}